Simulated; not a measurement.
{"formula": "C2H2KN9", "space_group": "P2_1/c", "property": "band gap under pressure", "method": {"name": "r²SCAN+rVV10, from cells of slightly less and more volume with the shape and atoms relaxed, at 0 K", "program": "dft", "known_error": "In our tests of r²SCAN on nine mostly stiff crystals without moments, the gap's dE/d ln V was on average 1.0 eV from the measured one and its dE/dP 7 meV per GPa, though a soft crystal's error per GPa can be many times that."}, "notes": ["The remaining notes are on the crystal's structure and ground state.", "The gap in r²SCAN+rVV10 is typically 20 to 30% too narrow, by our tests."], "values": {"gap_slope_with_pressure_meV_per_GPa": -88.1, "gap_slope_with_log_volume_eV": 1.65, "least_direct_gap_slope_with_log_volume_eV": 1.56, "hydrostatic_bulk_modulus_GPa": 18.7}, "structure": {"cell": {"a": 7.731, "b": 11.837, "c": 7.179, "beta": 101.21}, "sites": [["K", "4e", 0.1431, 0.238, 0.0725], ["C", "4e", 0.1813, 0.5604, 0.1977], ["C", "4e", 0.4889, 0.6022, 0.1745], ["N", "4e", 0.0158, 0.595, 0.1847], ["N", "4e", 0.0634, 0.0056, 0.253], ["N", "4e", 0.0495, 0.0762, 0.7942], ["N", "4e", 0.2086, 0.0443, 0.7644], ["N", "4e", 0.2845, 0.7303, 0.0669], ["N", "4e", 0.3134, 0.6249, 0.1465], ["N", "4e", 0.4329, 0.1919, 0.3872], ["N", "4e", 0.4342, 0.0083, 0.2505], ["N", "4e", 0.4363, 0.7332, 0.5492], ["H", "4e", 0.3007, -0.0005, 0.2416], ["H", "4e", 0.5057, 0.5511, 0.6979]], "relaxed_in": "r²SCAN+rVV10", "starting_structure": "a measured one from the Crystallography Open Database"}, "ground_state": {"method": "r²SCAN+rVV10", "program": "dft", "energy_above_hull_meV_per_atom": 220, "band_gap_eV": 3.85, "magnetic_order": "none"}, "notes_on_the_results": {"notes": ["With 2% less and more volume (steps of 0.02 in ln V), and the shape and atoms relaxed, the pressure changes by +0.40 and −0.35 GPa, which is a bulk modulus of 18.7 GPa. Each 1% of volume changes a by 0.08%, b by 0.32% and c by 0.67%, and the angles too.", "The r²SCAN+rVV10 gap changes by −34 meV when squeezed and by +32 meV when stretched, so dE/d ln V is 1.65 eV and dE/dP is −88.1 meV per GPa.", "The least direct gap changes by −31 meV when squeezed and by +31 meV when stretched, so its dE/d ln V is 1.56 eV and its dE/dP is −83.1 meV per GPa."]}, "run_times": {"this_property": ["r²SCAN+rVV10 relaxation in a fixed cell, 9 runs (56 atoms, 60 k-points): from 45 s (6 steps) to 2.5 min (9 steps) on 16 vCPUs, summing to 13 min.", "r²SCAN+rVV10 single point with band energies, 3 runs (56 atoms, 20 k-points, bands at 43 k-points): 19 to 25 s each on 16 vCPUs (AMD EPYC), summing to 64 s.", "Together these used 3.9 vCPU-hours."]}}